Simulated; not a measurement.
{"step": "Si2H6* → SiH3SiH2* + H*", "covered_by": "Si*, 10 in the cell, or 9.9 a nm²", "face": "Rh(111)", "about": "Part of a network of reactions for the thermal atomic layer deposition of Rh on itself. The slab was cut from the crystal at rev-vdW-DF2's lattice (a = 3.811 Å), and is 6.6 Å thick, with its lowest 50% of atoms held. In rev-vdW-DF2's tests of this slab with Cl, CO and an adatom, a finer k-mesh than the energies' moved an energy of adsorption by up to 0.01 eV (0.6%), a wider cell (where the site was the same) by 0.04 eV (2.1%), and more held layers by 0.06 eV (3.0%), where the percentages are of those energies' mean size. The clean slab has no moment in rev-vdW-DF2, but r²SCAN+rVV10 has a magnetic state that is 3 meV an atom lower, which isn't used.", "method": "Plane-wave PAW DFT in our DFT code. rev-vdW-DF2 made the structures and vibrations, from starts that learned potentials proposed, and r²SCAN+rVV10, optB88-vdW and RPBE are single points on those structures. optB88-vdW is close kin to rev-vdW-DF2, so their agreement shows little. RPBE has no dispersion, so it binds large fragments too weakly, to the slab and to each other. A star marks what is adsorbed. Energies are electronic, with no zero-point energy unless they say so. PET-MAD ran with D3 dispersion. The slab is Rh64, with its lowest 32 atoms held, in a cell of 1.01 nm² by 27.5 Å, with a dipole correction. Its k-mesh is 2×2 shifted for structures and 3×3 shifted for energies, which are extrapolated from a Gaussian smearing of 0.2 eV. Each energy had a search for lower electronic states. rev-vdW-DF2's also tested for a magnet, and the other methods have spin only where it found one. In a bond or a structure the slab's atoms are marked (s) and the layer's (l), and z is from the slab's highest atom under the layer alone. Atoms count as bonded within 1.22 times the sum of their covalent radii plus 0.1 Å, and hollows of different stacking aren't told apart. Wavenumbers are with the slab held still, so by the reduced mass the stretch of a bond to one of its atoms is too low, by up to about half where that atom is much the lighter. The layer is held still too, so the stretch of a heavy atom's bond to one of its light atoms can be several times too low. The layer serves as the surface. Its atoms stay near their places in the lowest arrangement found in which all touch the slab, and none of the slab's moves by over about 1.8 Å. Each energy is taken against that layer alone. Whatever the equation names is added to the whole layer. Whether such a layer would form, or last at a process's temperature, isn't tested here. Each reactant and product is at its lowest found, in a cell of its own with the whole layer. But Si2H6* was sought by landing the free molecule, so a lower form may lie behind a barrier. A path may pass through such a form, and the values still count from the given one.", "the_layer_alone_in_rev-vdW-DF2": {"copies_by_their_bonds": {"Si to 3 Rh": 10}, "contacts_of_bonding_length_between_copies": {"Si–Si": 10}}, "search": "The learned potential PET-MAD began 18 scans and 40 guesses with the bonds half made, and refined the lowest. DFT tried 3 of its lowest paths, and a lower one may exist. Moves between sites are taken to be faster than the step.", "known_errors": ["Against 15 barriers of small molecules on Ru, Rh, Ir and NiAl, derived from measurements (three are those of functionals that match molecular beams, one of them RPBE), the mean absolute error was 0.41 eV (46% of the mean size) in rev-vdW-DF2, 0.50 (55%) in r²SCAN+rVV10, 0.35 (39%) in optB88-vdW and 0.16 (18%) in RPBE. On average rev-vdW-DF2 put the 7 from the gas 0.56 eV (77%) too low, the 5 splittings on the surface 0.29 eV (31%) too low and the 3 recombinations 0.28 eV (22%) too high. In rev-vdW-DF2, 29 differences between them of over 0.2 eV (0.87 on average) were 58% off, and 86% had the right sign. So rev-vdW-DF2 missed our pass mark (0.2 eV and 25%, with differences under 50% off and 85% right in sign). RPBE met it. Trends between faces are barely tested. No measured case had a halogen, a precursor or a large ligand, or was on Mo or a silicide.", "That check is of clean faces. Among spectators only two values were checked, water's binding among O on Ru and CO's barrier to burning among O on Rh (with 0.44 of a layer, against the measured 0.5), and the mean absolute error was 0.18 eV (20% of the mean size) in rev-vdW-DF2, 0.33 (37%) in r²SCAN+rVV10, 0.18 (21%) in optB88-vdW and 0.27 (30%) in RPBE. These are too few for a pass.", "A lower arrangement may exist. A fragment that is no step's reactant has seldom had such a start.", "Of 161 random states and tops on covered faces, a search twice as long from another seed found one lower by over 0.1 eV for 29 (18%), by 1.12 eV at most, and only a higher one for 25. It found one for 1 of the 2 that had none.", "In 14 random cases with no spin in the narrower cells, VASP's r²SCAN+rVV10 gave the saddles' heights over their two ends within 0.008 eV of this program's on average (1.0% of their mean size), and 0.04 eV at worst."], "outcome": "The top is a saddle that was converged on DFT's forces, with a negative curvature along its mode. DFT relaxations from its two sides gave the structures before and after it. Those could stop at 0.05 eV/Å, so either may be a shelf and no true minimum.", "top_above_the_reactants_eV": {"covered": {"rev-vdW-DF2": 0.25, "r²SCAN+rVV10": 0.16, "optB88-vdW": 0.33, "RPBE": 0.25, "range": "0.17 eV, 69% of their mean size (0.17 eV without RPBE)"}}, "top_above_the_free_molecule_eV": {"covered": {"rev-vdW-DF2": -0.13, "r²SCAN+rVV10": -0.24, "optB88-vdW": -0.13, "RPBE": 0.48, "range": "0.72 eV, 294% of their mean size (0.11 eV without RPBE)", "signs": "differ, but only by RPBE's"}}, "top_above_the_products_eV": {"covered": {"rev-vdW-DF2": 1.35, "r²SCAN+rVV10": 1.58, "optB88-vdW": 1.35, "RPBE": 1.25, "range": "0.33 eV, 24% of their mean size (0.23 eV without RPBE)"}}, "reaction_energy_eV": {"covered": {"rev-vdW-DF2": -1.1, "r²SCAN+rVV10": -1.42, "optB88-vdW": -1.02, "RPBE": -1.0, "range": "0.42 eV, 37% of their mean size (0.40 eV without RPBE)", "signs": "agree"}}, "rates": {"about": "By transition-state theory, at kT/h over the highest in free energy of the top and the two sides, with no tunnelling, diffusion or count of equivalent paths. Where two fragments meet, a constant is per site, and is to be multiplied by both coverages. The adsorbate's atoms vibrate harmonically on a rigid slab, with imaginary modes and those under 50 cm⁻¹ raised to that, which understates the entropy of what is loosely bound. They leave out the layer's own vibrations and the entropy of its arrangements.", "°C": [200, 300, 400], "forward": {"rev-vdW-DF2_zero_point_change_to_the_top_eV": -0.08, "rev-vdW-DF2_prefactor_over_the_top_at_300_°C_per_s": "4.6e+11", "log10_rate_constant_per_s": {"rev-vdW-DF2": [9.8, 10.1, 10.4], "r²SCAN+rVV10": [10.8, 11.0, 11.1], "optB88-vdW": [9.0, 9.4, 9.8], "RPBE": [9.8, 10.1, 10.3], "range": [1.8, 1.6, 1.3], "range_without_RPBE": [1.8, 1.6, 1.3]}}, "backward": {"rev-vdW-DF2_zero_point_change_to_the_top_eV": -0.08, "rev-vdW-DF2_prefactor_over_the_top_at_300_°C_per_s": "6.4e+12", "log10_rate_constant_per_s": {"rev-vdW-DF2": [-0.8, 1.6, 3.3], "r²SCAN+rVV10": [-3.2, -0.4, 1.6], "optB88-vdW": [-0.8, 1.6, 3.3], "RPBE": [0.2, 2.5, 4.0], "range": [3.4, 2.9, 2.4], "range_without_RPBE": [2.4, 2.0, 1.7]}}, "from_the_gas": {"about": "Of an ideal gas that is trapped at every collision, and then either leaves or takes this step, on 15 sites a nm².", "collisions_per_site_and_s_at_10_Pa": [10000.0, 9300.0, 8600.0], "log10_chance_per_collision": {"rev-vdW-DF2": [-1.6, -1.8, -1.9], "r²SCAN+rVV10": [-0.6, -0.9, -1.1], "optB88-vdW": [-1.6, -1.8, -1.9], "RPBE": [-8.1, -7.1, -6.4], "range": [7.5, 6.2, 5.3], "range_without_RPBE": [1.0, 0.9, 0.8]}}}, "in_rev-vdW-DF2": {"apart": {"Si2H6*": "no bond to the slab", "H*": "H to 1 Si", "SiH3SiH2*": "Si to 1 Si"}, "along_the_path": {"before": {"eV_against_the_top_on_the_structures_mesh": -0.21, "parting_Si1–H2_Å": 1.5, "bonded": "no bond to the slab"}, "top": {"eV_against_the_top_on_the_structures_mesh": 0.0, "parting_Si1–H2_Å": 1.66, "bonded": "Si to 1 Si; H to 1 Si"}, "after": {"eV_against_the_top_on_the_structures_mesh": -1.22, "parting_Si1–H2_Å": 3.2, "bonded": "Si to 1 Si; H to 1 Si"}}, "at_the_top": {"bonds_to_the_slab_Å": {"Si1–Si(l)": [2.84], "H2–Si(l)": [1.82]}, "own_bonds_Å": {"Si1–H2": 1.66, "Si1–H3": 1.51, "Si1–H4": 1.5, "Si1–Si5": 2.35, "Si5–H6": 1.5, "Si5–H7": 1.5, "Si5–H8": 1.49}, "bader_charge_e": -0.13, "bader_charges_e": {"Si1": 1.6, "H2": -0.53, "H3": -0.62, "H4": -0.64, "Si5": 2.01, "H6": -0.65, "H7": -0.64, "H8": -0.64}, "work_function_eV": {"the_layer_alone": 5.16, "with_it": 4.94}, "wavenumbers_cm-1": "217i 42 45 81 107 157 298 371 395 448 557 590 675 735 835 893 905 909 1178 2050 2110 2127 2141 2157", "structure_Å": "Si1 0.00 0.00 4.39; H2 -0.33 -1.17 3.27; H3 0.19 -1.06 5.45; H4 1.35 0.61 4.19; Si5 -1.60 1.49 5.25; H6 -1.69 2.72 4.41; H7 -1.22 1.87 6.64; H8 -2.94 0.82 5.28; Si(l) -0.50 1.02 1.79; Si(l) -0.52 -2.17 1.75"}}, "notes": ["Si2H6* is taken as it lands from the gas, with no full bond from its Si to the slab. A form with one may be much lower, and may be the one in which it lands on another face.", "In RPBE the reactant lies above the free molecule at this structure, so barriers and rates from that state mean little there."], "run_times": ["a search for a fragment's layers with the learned potential PET-MAD (84 atoms): 1,274 s on 16 vCPUs (AMD EPYC).", "anneals by molecular dynamics, and relaxations with a learned potential, and not DFT (74 atoms): 108 s on one shared H100.", "relaxations with a learned potential, and not DFT (74 atoms): 1 s on one shared H100.", "rev-vdW-DF2 relaxation of a slab in our DFT code, 4 runs (74 atoms): 38 to 57 s each on 16 vCPUs (AMD EPYC).", "rev-vdW-DF2 single point on a slab in our DFT code, with a search for lower electronic states, 4 runs (74 to 82 atoms): 79 to 1,059 s each on 16 vCPUs (AMD EPYC, Intel Xeon).", "a search for a fragment's poses with the learned potential PET-MAD (82 atoms): 377 s on 16 vCPUs (AMD EPYC).", "a search for a step's saddles with the learned potential PET-MAD (82 atoms): 1,303 s on 16 vCPUs (AMD EPYC).", "rev-vdW-DF2 search for a saddle and its ends in our DFT code, with the learned potential PET-MAD choosing the steps (82 atoms): 3,412 s on 16 vCPUs (Intel Xeon).", "r²SCAN+rVV10 single point on a slab in our DFT code, with a search for lower electronic states, 2 runs (74 to 82 atoms): 148 to 537 s each on 16 vCPUs (AMD EPYC, Intel Xeon).", "optB88-vdW single point on a slab in our DFT code, with a search for lower electronic states, 2 runs (74 to 82 atoms): 66 to 131 s each on 16 vCPUs (AMD EPYC, Intel Xeon).", "RPBE single point on a slab in our DFT code, with a search for lower electronic states, 2 runs (74 to 82 atoms): 51 to 76 s each on 16 vCPUs (AMD EPYC).", "rev-vdW-DF2 force constants of an adsorbate by finite differences in our DFT code, 2 runs (82 atoms): 372 to 662 s each on 16 vCPUs (AMD EPYC, Intel Xeon)."]}